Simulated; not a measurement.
{"formula": "Ru2VSi", "space_group": "Fm-3m", "property": "relaxed structure and ground state", "method": {"name": "r²SCAN0", "program": "dft", "in_general": "The crystal is relaxed with density functional theory in a plane-wave PAW code, using r²SCAN0, a hybrid of r²SCAN with a quarter of exact exchange, with spin. DFT starts from a learned potential's guess (PET-MAD or PET-OMat) where that lies near the starting structure, and from the starting structure too where the guess goes far. A few collinear magnetic orders are tried wherever a moment survives, and the relaxation keeps the starting symmetry unless such an order lowers it. All this is at 0 K, for perfectly ordered crystals, without zero-point energy, spin–orbit coupling, a Hubbard U or long-range dispersion forces. Here r²SCAN relaxes each crystal first and searches its magnetic orders. r²SCAN0 then relaxes it again on a coarser k-mesh, and its energy is corrected to the usual mesh by the change that r²SCAN shows between the two. In HSE06, where we tested it, that leaves an error of about 2 meV per atom in an insulator, and up to 20 in a metal. Where both functionals give a crystal no moments and a gap of over 0.15 eV, and r²SCAN shows that the coarser mesh displaces its structure, that is corrected in the same way."}, "caution": "Some of these results are doubtful; see the notes after them.", "structure": {"cell": {"a": 5.867}, "sites": [["Ru", "8c", 0.25, 0.25, 0.25], ["V", "4a", 0, 0, 0], ["Si", "4b", 0.5, 0.5, 0.5]], "relaxed_in": "r²SCAN0", "starting_structure": "a calculated one from the Materials Project", "before_relaxation": {"space_group": "Fm-3m", "cell": {"a": 5.907}, "sites": [["Ru", "8c", 0.25, 0.25, 0.25], ["V", "4a", 0, 0, 0], ["Si", "4b", 0.5, 0.5, 0.5]]}}, "values": {"volume_Å3_per_atom": 12.62, "density_g_per_cm3": 9.25, "formation_energy_eV_per_atom": -1.058, "band_gap_eV": 0.72, "least_direct_gap_eV": 1.86, "magnetic_order": "antiferromagnetic", "net_spin_moment_μB_per_formula_unit": 0.0, "largest_atomic_spin_moment_μB": 1.08}, "notes_on_the_results": {"notes": ["Relaxed Ru₂VSi: space group Fm-3m, 4 atoms in the primitive cell, 12.62 Å³ per atom, 9.25 g/cm³", "Neighbours: Ru has 4 V at 2.54 Å, 4 Si at 2.54 Å and 6 Ru at 2.93 Å. V has 8 Ru at 2.54 Å and 6 Si at 2.93 Å. Si has 8 Ru at 2.54 Å and 6 V at 2.93 Å.", "Formation energy: −1.058 eV per atom, from hcp Ru (space group P6_3/mmc), bcc V (space group Im-3m, ferromagnetic in the lowest state that our search found in r²SCAN0, unlike the real metal) and Si (space group Fd-3m).", "Magnetism: antiferromagnetic, with no net moment. Spins are opposed in 2/3 of the V–V pairs at 4.15 Å and in none at 5.87 Å. The spins form alternating (100) layers, 2.9 Å apart. The moments within atomic spheres, whose radii are about 0.4 of each atom's shortest bond and so grow with it, are V ±1.08 μB. This order is the lowest that a search in r²SCAN found from five collinear starts. r²SCAN0 didn't give both parallel and opposed spins in states that can be compared, so no energy between orders is given. In r²SCAN itself, the best order with opposed spins lies 3.0 meV per V below parallel spins.", "A second start, with a U on the open shells, didn't converge in at least one of the states that were compared. So a lower state may have been missed, which can lie 0.2 eV per atom below this one.", "r²SCAN0 began from r²SCAN's result, and ran on a coarser k-mesh. r²SCAN makes this crystal a metal, unlike r²SCAN0, so it can't correct the energy for that mesh, which may leave it off by a few meV per atom.", "r²SCAN had relaxed the crystal to 12.81 Å³ per atom.", "Band gap (r²SCAN0): 0.72 eV, indirect. The least direct gap is 1.86 eV. That is in the zone of the magnetic cell, which is twice as large as the crystal's primitive cell and folds its bands. On this structure r²SCAN has no gap."]}, "run_times": {"this_calculation": ["The learned potential PET-OMat, first guess at the structure, which DFT may not use (4 atoms): 7 s on 4 vCPUs (Intel Xeon).", "r²SCAN single point, 12 runs: from 3 s (4 atoms, 6×6×6 k-mesh, spin-polarised) to 39 s (8 atoms, 864 k-points, spin-polarised) on 4 vCPUs, summing to 3.2 min.", "r²SCAN single point (8 atoms, 2,048 k-points, spin-polarised): 16 s on 16 vCPUs (AMD EPYC).", "r²SCAN relaxation, 2 runs (4 atoms, spin-polarised, 4 steps): 5 s (9×9×9 k-mesh) and 17 s (16×16×16 k-mesh) on 4 vCPUs (Intel Xeon 6975P-C).", "r²SCAN relaxation (8 atoms, 2,048 k-points, spin-polarised, 4 steps): 22 s on 16 vCPUs (AMD EPYC).", "r²SCAN0 single point, 2 runs (8 atoms, spin-polarised): 20 s (245 k-points) and 40 s (216 k-points) on 16 vCPUs (AMD EPYC).", "r²SCAN0 single point, 3 runs (spin-polarised): from 41 s (4 atoms, 432 k-points) to 4.1 min (8 atoms, 216 k-points) on 16 vCPUs (AMD EPYC), summing to 6.2 min.", "r²SCAN0 single point, with its SCF unconverged, 2 runs (4 atoms, 432 k-points, spin-polarised): 18 to 37 s each on 16 vCPUs (AMD EPYC).", "r²SCAN0 relaxation (8 atoms, 216 k-points, spin-polarised, 5 steps): 3.5 min on 16 vCPUs (AMD EPYC).", "r²SCAN0 relaxation (4 atoms, 432 k-points, spin-polarised, 5 steps): 4.2 min on 16 vCPUs (AMD EPYC).", "r²SCAN single point with band energies (8 atoms, 864 k-points, bands at 207 k-points, spin-polarised): 32 s on 16 vCPUs (Intel Xeon).", "r²SCAN0 single point with band energies (8 atoms, 245 k-points, bands at 5 k-points, spin-polarised): 51 s on 16 vCPUs (AMD EPYC).", "Together these used 5.0 vCPU-hours."]}}